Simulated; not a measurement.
{"title": "HBr turning OH into H₂O, on hydroxylated tetragonal SrTiO₃(001), SrO-ended, with 3.3 OH that bridge two Sr and 3.3 lattice OH per nm², with its Br going to Sr", "sort": "an anion's removal by an acid", "process": "chemical etching, by neutral molecules or atoms in a vacuum, with no ions, light or solvent", "equation": "*Sr + *OH + HBr(g) → *Sr–Br + H₂O(g)", "notation": "A star marks an atom that is bound to the rest of the solid, a dot a dangling bond, and (g) one molecule or atom in the gas.", "surface": "hydroxylated tetragonal SrTiO₃(001), SrO-ended, with 3.3 OH that bridge two Sr and 3.3 lattice OH per nm².", "molecules": ["HBr, hydrogen bromide"], "series": [{"series": "A molecule parts over two of the surface's atoms (the proton's relay: none; the surface: hydroxylated tetragonal SrTiO₃(001), SrO-ended, with 3.3 OH that bridge two Sr and 3.3 lattice OH per nm²; the atoms to which its halves are drawn: Sr and OH)", "what_changes": "the etchant", "here": "HBr"}, {"series": "A molecule parts over two of the surface's atoms (the etchant: HBr; the proton's relay: none; the atoms to which its halves are drawn: a cation and OH)", "what_changes": "the surface and its site", "here": "hydroxylated tetragonal SrTiO₃(001), SrO-ended, with 3.3 OH that bridge two Sr and 3.3 lattice OH per nm²; Sr and OH"}], "method": {"slab": "The slab was cut from the bulk crystal, with 5 planes, of which the lowest 2 are held. Water was split on it, at places that were sought with the learned potential PET-MAD and ranked in r²SCAN+rVV10. Its back has the same ending, which is held too. For this record DFT relaxed all but the 52 held atoms of the slab's 120 (Sr₂₄Ti₁₆H₁₆O₆₄), in a periodic cell of 11.00 by 11.00 Å at 90° (1.21 nm²) that is 27.5 Å high.", "dft": "Plane-wave PAW DFT, with a cutoff of 540 eV (around which the plane waves fade out), a 2×2 mesh of k-points shifted from Γ by 0.5 and 0.5 of a step, Gaussian smearing of 0.01 eV and a dipole correction. Each gas is one molecule in a box, at the same cutoff. Structures were converged on r²SCAN+rVV10's own forces, to 0.03 eV/Å unless a doubt says otherwise, by our optimiser, in which a learned potential only chooses the next point. Each energy is then a single point with a search for lower electronic states, magnetic ones included. The values in HSE06-D3(BJ), rev-vdW-DF2, RPBE and ωB97M-V are such single points on r²SCAN+rVV10's structures, and not those methods' own minima or saddles. RPBE has no dispersion term, so can put a state that dispersion binds, as it does a large adsorbed molecule, far too high.", "search": "Paths were searched with the potential PET-MAD (PET-MAD-S 1.6, learned from r²SCAN without spin), with D3(BJ) added. From 3 choices of reacting atoms it relaxed 128 poses with the bonds half made, tried to climb from 3 of them to saddles, and drove the bonds from 16 other starts, and found 3 paths, repeats included. The choices were of these sorts: over two bonded atoms; over two atoms that aren't bonded. One of the lowest paths was then tried in DFT. A lower path, or another reaction altogether, may exist. Any barrier between the gas and the path's start wasn't searched for in DFT. Beside those counts, a second search from 22 new starts, with another learned potential, offered DFT no further path. The lowest product was also sought by a second search, from new starts.", "zero_point_terms": "They are harmonic, from the vibrations of 7 atoms at and around the reacting bonds, with all the others held."}, "known_errors": ["This sort of step hasn't been checked against measurements. Where 17 saddles from the same search were set against experiments, mostly for small molecules on silicon and metals, r²SCAN+rVV10's energy from the gas was off by 0.38 eV on average (70% of their mean size), and too low in 16.", "In a random 44 steps with a whole barrier, a harder search from another seed moved that by a mean 0.04 eV (3%), and lowered no highest saddle by over 0.05 eV, but in two it found only a barrier 0.3 or 0.5 eV (5 or 48%) higher. Of eight with a partial or stray path, it lowered one by 1.05 eV (75% of those barriers' mean). Of 11 with no barrier, it gave a saddle in one. ", "Energies are electronic ones, extrapolated to no smearing, with no zero-point, thermal or entropy terms and no spin–orbit coupling. They hold for this slab and coverage, and the slab's size wasn't varied for this case."], "doubts": ["Some of these results are doubtful; see the notes after them."], "reacting_bonds": {"mechanism_searched": "The molecule's Br goes to Sr. Its H goes to OH, which leaves as H₂O.", "site_and_mechanism": "over two bonded atoms", "bonds_to_form": ["Sr97–Br121", "O113–H122"], "bonds_to_break": ["Br121–H122"], "bonds_free_to_break_or_stay": ["O113–Sr97", "O113–Sr101"]}, "outcome": "No barrier was found along this path. DFT followed it downhill to the reacted state. It starts 0.11 eV below the reactants apart, with the gas's nearest atom 2.6 Å from one of the surface's. The step's largest rise is from the path's end to the products apart. Once what leaves is taken away, Br121 moves by 2.5 Å and bonds to Sr101. No path with both motions was calculated, and one may rise higher.", "values": [{"quantity": "barrier from the path's start to its end", "definition": "No saddle was found, in r²SCAN+rVV10. The other methods didn't test that.", "eV": {"r²SCAN+rVV10": 0.0}}, {"quantity": "largest rise", "definition": "Each method's own largest rise from one state to a later one, between the reactants and the products, among the states that it calculated. In r²SCAN+rVV10 it's from the path's end to the products apart.", "eV": {"r²SCAN+rVV10": 0.62, "HSE06-D3(BJ)": 0.57, "rev-vdW-DF2": 0.57, "RPBE": 0.29, "ωB97M-V": 0.61}, "agreement": "The slab's 4 methods with dispersion span 0.05 eV, or 8% of r²SCAN+rVV10's value.", "zero_point_term_to_add_eV": {"r²SCAN+rVV10": -0.09}}, {"quantity": "reaction energy", "definition": "The energy of the products apart less that of the reactants apart. It's negative where the step releases energy. The surface after was relaxed from this path's end, and may not be in its lowest form.", "eV": {"r²SCAN+rVV10": -1.27, "HSE06-D3(BJ)": -1.45, "rev-vdW-DF2": -1.13, "RPBE": -1.16, "ωB97M-V": -1.31}, "agreement": "The slab's 4 methods with dispersion agree on the sign, and span 0.32 eV, or 25% of r²SCAN+rVV10's value. RPBE, without dispersion, has the same sign as r²SCAN+rVV10.", "zero_point_term_to_add_eV": {"r²SCAN+rVV10": 0.09}}, {"quantity": "reaction energy before anything leaves", "definition": "The energy of the path's end less that of the reactants apart.", "eV": {"r²SCAN+rVV10": -1.89, "HSE06-D3(BJ)": -2.03, "rev-vdW-DF2": -1.7, "RPBE": -1.45, "ωB97M-V": -1.92}, "agreement": "The slab's 4 methods with dispersion agree on the sign, and span 0.33 eV, or 17% of r²SCAN+rVV10's value. RPBE, without dispersion, has the same sign as r²SCAN+rVV10.", "zero_point_term_to_add_eV": {"r²SCAN+rVV10": 0.18}}, {"quantity": "desorption energy of what leaves", "definition": "The energy of the products apart less that of the path's end. It includes the surface's relaxation afterwards, and no barrier to it was searched for.", "eV": {"r²SCAN+rVV10": 0.62, "HSE06-D3(BJ)": 0.57, "rev-vdW-DF2": 0.57, "RPBE": 0.29, "ωB97M-V": 0.61}, "agreement": "The slab's 4 methods with dispersion agree on the sign, and span 0.05 eV, or 8% of r²SCAN+rVV10's value. RPBE, without dispersion, has the same sign as r²SCAN+rVV10.", "zero_point_term_to_add_eV": {"r²SCAN+rVV10": -0.09}}], "notes": ["A separate search over sites and conformers found no product of this equation alone that lies more than 0.05 eV below this path's."], "states": {"about": "All of these are r²SCAN+rVV10's, unless a key names another method. An atom's number is its place in the cell, and a bonded neighbour is any atom within about 1.3 times the sum of the covalent radii, which at a saddle can be a mere contact. Energies count from the surface before the step, with any arriving gas far away. Stiff vibrations are the harmonic ones above 1300 cm⁻¹, of the atoms around the reacting bonds alone. A slab's gap and edges are those of the whole thin slab at its k-points, surface states and underside included, so they aren't the material's own. Those points omit Γ, so they can overstate even the slab's gap, and serve only to compare states. Where a molecule has no bound empty level, its LUMO is a state of its box. The dipole is the whole cell's, and is positive where its positive end is on top.", "in_order": [{"state": "the surface before the step", "is": "a minimum", "lengths_Å": {"O113–Sr97": 2.54, "O113–Sr101": 2.54}, "stiff_vibrations_per_cm": [2697, 3871], "bonded_neighbours_Å": {"Sr97": "8 O at 2.53 to 2.93", "Sr101": "8 O at 2.54 to 2.92", "O113": "H117 0.96, Sr97 2.54, Sr101 2.54"}, "bader_charges_e": {"Sr97": 1.63, "Sr101": 1.63, "O113": -1.33}, "gap_eV": {"r²SCAN+rVV10": 2.67, "HSE06-D3(BJ)": 3.81}, "band_edges_from_the_vacuum_eV": {"r²SCAN+rVV10": {"highest_filled": -4.85, "lowest_empty": -2.18}, "HSE06-D3(BJ)": {"highest_filled": -5.55, "lowest_empty": -1.74}}, "dipole_e_Å": 0.0}, {"state": "the arriving gas", "is": "a molecule of HBr", "lengths_Å": {"Br121–H122": 1.42}, "stiff_vibrations_per_cm": [2637], "bonded_neighbours_Å": {"Br121": "H122 1.42", "H122": "Br121 1.42"}, "bader_charges_e": {"Br121": -0.13, "H122": 0.13}, "homo_lumo_gap_eV": {"r²SCAN+rVV10": 6.8, "HSE06-D3(BJ)": 7.31}}, {"state": "the path's start", "is": "no minimum, but the point from which DFT's free relaxation began, as the potential's search placed it", "energy_eV": -0.11, "lengths_Å": {"Sr97–Br121": 5.61, "O113–H122": 3.04, "Br121–H122": 1.42, "O113–Sr97": 2.56, "O113–Sr101": 2.58}}, {"state": "the path's end", "is": "a minimum", "energy_eV": -1.89, "lengths_Å": {"Sr97–Br121": 3.11, "O113–H122": 1.0, "Br121–H122": 2.17, "O113–Sr97": 3.65, "O113–Sr101": 2.59}, "stiff_vibrations_per_cm": [1631, 3095, 3579, 3841], "bonded_neighbours_Å": {"Sr97": "8 O at 2.50 to 3.00, Br121 3.11", "Sr101": "8 O at 2.50 to 2.74", "O113": "H117 0.96, H122 1.00, Sr101 2.59", "Br121": "Sr97 3.11, Sr104 3.31", "H122": "O113 1.00"}, "bader_charges_e": {"Sr97": 1.61, "Sr101": 1.62, "O113": -1.25, "Br121": -0.79, "H122": 0.61}, "gap_eV": {"r²SCAN+rVV10": 2.63, "HSE06-D3(BJ)": 3.76}, "dipole_e_Å": -0.45, "other_bonds_since_the_reactants": "Sr104–Br121 formed"}, {"state": "the surface after the step", "is": "a minimum", "lengths_Å": {"Sr97–Br121": 3.18}, "stiff_vibrations_per_cm": [3297], "bonded_neighbours_Å": {"Sr97": "O105 2.52, O95 2.52, O91 2.55, O78 2.64, O83 2.74, O93 2.84, O69 2.87, Br121 3.18", "Sr101": "O94 2.52, O106 2.52, O91 2.55, O79 2.64, O81 2.73, O71 2.85, O93 2.86, Br121 3.16", "Br121": "Sr101 3.16, Sr97 3.18"}, "bader_charges_e": {"Sr97": 1.62, "Sr101": 1.61, "Br121": -0.8}, "gap_eV": {"r²SCAN+rVV10": 2.66, "HSE06-D3(BJ)": 3.81}, "band_edges_from_the_vacuum_eV": {"r²SCAN+rVV10": {"highest_filled": -5.69, "lowest_empty": -3.03}, "HSE06-D3(BJ)": {"highest_filled": -6.4, "lowest_empty": -2.6}}, "dipole_e_Å": -0.57, "other_bonds_since_the_reactants": "Sr101–Br121 formed"}, {"state": "the leaving gas", "is": "a molecule of H₂O", "lengths_Å": {"O113–H122": 0.96}, "stiff_vibrations_per_cm": [1642, 3810, 3913], "bonded_neighbours_Å": {"O113": "H117 0.96, H122 0.96", "H122": "O113 0.96"}, "bader_charges_e": {"O113": -1.14, "H122": 0.57}, "homo_lumo_gap_eV": {"r²SCAN+rVV10": 7.22, "HSE06-D3(BJ)": 7.97}}]}, "structures": {"about": "Positions in Å of the reacting groups and the atoms that hold them, with the vacuum along +z. The minima and saddles are r²SCAN+rVV10's. The slab is periodic in its plane, so two bonded atoms may be printed a cell apart.", "the path's start": "Sr97 8.30 10.91 16.31; Sr101 5.60 8.21 16.31; Sr104 10.96 8.35 16.30; O113 6.67 9.87 17.98; H117 6.40 10.09 18.87; Br121 8.72 9.74 21.79; H122 8.34 9.37 20.47", "the path's end": "Sr97 8.33 11.00 16.24; Sr101 5.53 8.13 16.17; Sr104 10.87 8.51 16.54; O113 6.13 9.15 18.48; H117 5.68 9.25 19.32; Br121 9.15 9.88 19.02; H122 7.10 9.24 18.69"}, "notes_on_the_results": {"doubts": ["This slab is the plain cut of the crystal's low-temperature form, and leaves out any reconstruction of the real face. Its octahedra have turned to tilt mainly about an axis in the plane, unlike the bare slab's. Its indices are the cubic cell's."]}, "run_times": ["search for the step's paths with the learned potential PET-MAD and D3(BJ) (122 atoms): 3,466 s on 16 vCPUs (AMD EPYC).", "starts for a second search with the learned potential PET-MAD and D3(BJ) (122 atoms): 333 s on 8 vCPUs (Intel Xeon).", "searches for saddles and their ends with a learned potential, and not DFT (122 atoms): 74 s on one shared H100.", "r²SCAN+rVV10 relaxation, with the learned potential PET-MAD choosing the steps, 7 runs (119 to 120 atoms): 119 to 744 s each on 16 vCPUs (AMD EPYC 9755, Intel Xeon).", "r²SCAN+rVV10 single point, with a search for lower electronic states, 9 runs (119 to 122 atoms): 240 to 740 s each on 16 vCPUs (AMD EPYC, AMD EPYC 9755, Intel Xeon).", "r²SCAN+rVV10 relaxation of a molecule in the DFT code, with the learned potential PET-MAD choosing the steps, 2 runs (2 to 3 atoms): 10 to 13 s each on 8 vCPUs (AMD EPYC).", "r²SCAN+rVV10 single point of a molecule in the DFT code, with a search for lower electronic states, 2 runs (2 to 3 atoms): 16 to 35 s each on 8 vCPUs (AMD EPYC, Intel Xeon).", "r²SCAN+rVV10 search for saddles and their ends in the DFT code, with the learned potential PET-MAD choosing the steps (122 atoms): 704 s on 16 vCPUs (AMD EPYC 9755).", "search for the lowest product with the learned potential PET-MAD and D3(BJ) (122 atoms): 311 s on 16 vCPUs (Intel Xeon).", "first guesses at the step's saddles with the learned potential PET-MAD and D3(BJ) (122 atoms): 540 s on 16 vCPUs (AMD EPYC).", "relaxations with a learned potential, and not DFT (119 atoms): 30 s on one shared H100.", "checks of the proposed structures with the learned potential PET-MAD and D3(BJ) (122 atoms): 56 s on 8 vCPUs (AMD EPYC).", "relaxations with the learned potential PET-MAD and D3(BJ) (119 atoms): 67 s on 8 vCPUs (AMD EPYC).", "rev-vdW-DF2 single point of a molecule in the DFT code, with a search for lower electronic states, 2 runs (2 to 3 atoms): 10 to 11 s each on 8 vCPUs (AMD EPYC).", "RPBE single point of a molecule in the DFT code, with a search for lower electronic states, 2 runs (2 to 3 atoms): 6 s each on 8 vCPUs (AMD EPYC).", "HSE06-D3(BJ) single point of a molecule in the DFT code, with a search for lower electronic states, 2 runs (2 to 3 atoms): 13 to 16 s each on 8 vCPUs (AMD EPYC, Intel Xeon).", "ωB97M-V single point of a molecule in the DFT code, with a search for lower electronic states, 2 runs (2 to 3 atoms): 32 to 33 s each on 8 vCPUs (AMD EPYC).", "rev-vdW-DF2 single point, with a search for lower electronic states (120 atoms): 197 s on 16 vCPUs (Intel Xeon).", "RPBE single point, with a search for lower electronic states (120 atoms): 315 s on 16 vCPUs (Intel Xeon).", "HSE06-D3(BJ) single point, with a search for lower electronic states (120 atoms): 4,086 s on 16 vCPUs (Intel Xeon).", "a run of the DFT code that needed more memory, 2 runs (119 to 120 atoms): 2,756 to 2,845 s each on 16 vCPUs (Intel Xeon).", "ωB97M-V single point, with a search for lower electronic states (120 atoms): 3,235 s on 32 vCPUs (AMD EPYC).", "rev-vdW-DF2 single points on 2 structures in the DFT code, with a search for lower electronic states (122 atoms): 580 s on 16 vCPUs (Intel Xeon).", "RPBE single points on 2 structures in the DFT code, with a search for lower electronic states (122 atoms): 256 s on 16 vCPUs (Intel Xeon).", "HSE06-D3(BJ) single points on 2 structures in the DFT code, with a search for lower electronic states (122 atoms): 4,479 s on 16 vCPUs (Intel Xeon).", "ωB97M-V single points on 2 structures in the DFT code, with a search for lower electronic states (122 atoms): 219 s on one H100.", "r²SCAN+rVV10 force constants by finite differences in the DFT code, 3 runs (119 to 122 atoms): 399 to 1,246 s each on 16 vCPUs (AMD EPYC 9R45, Intel Xeon).", "r²SCAN+rVV10 force constants by finite differences in the DFT code, 2 runs (2 to 3 atoms): 20 to 34 s each on 8 vCPUs (AMD EPYC)."]}